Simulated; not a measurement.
{"formula": "CaTe", "space_group": "Fm-3m", "property": "relaxed structure and ground state", "method": {"name": "vdW-DF3-opt2", "program": "VASP 6.6.1", "in_general": "The crystal is relaxed with density functional theory in VASP, a plane-wave PAW code, using vdW-DF3-opt2, a nonlocal van der Waals functional, with spin. DFT starts from a learned potential's guess (PET-MAD or PET-OMat) where that lies near the starting structure, and from the starting structure too where the guess goes far. A few collinear magnetic orders are tried wherever a moment survives, and the relaxation keeps the starting symmetry unless such an order lowers it. All this is at 0 K, for perfectly ordered crystals, without zero-point energy, spin–orbit coupling or a Hubbard U. VASP gives the energies, forces and stresses, and our own optimiser moves the atoms and the cell, with the stress corrected for the finite cutoff.", "caveats": ["Spin–orbit coupling, which is left out, may narrow this gap. In our tests on 257 tellurides, pooled over methods from PBE and r²SCAN to hybrids and G₀W₀, it took 0.2 eV off the gap in the median, and up to 0.6."]}, "values": {"volume_Å3_per_atom": 31.58, "density_g_per_cm3": 4.41, "formation_energy_eV_per_atom": -1.708, "band_gap_eV": 1.43, "least_direct_gap_eV": 2.55, "magnetic_order": "none"}, "structure": {"cell": {"a": 6.322}, "sites": [["Ca", "4a", 0, 0, 0], ["Te", "4b", 0.5, 0.5, 0.5]], "relaxed_in": "vdW-DF3-opt2", "starting_structure": "a measured one from the Crystallography Open Database", "before_relaxation": {"space_group": "Fm-3m", "cell": {"a": 6.345}, "sites": [["Ca", "4a", 0, 0, 0], ["Te", "4b", 0.5, 0.5, 0.5]]}}, "measured": ["Measured at an unlisted temperature: a = 6.345 Å (Wyckoff, Crystal Structures, volume 1, 1963; COD 9008608). The relaxed volume is 1.1% smaller."], "notes_on_the_results": {"notes": ["Relaxed CaTe: space group Fm-3m, 2 atoms in the primitive cell, 31.58 Å³ per atom, 4.41 g/cm³", "Neighbours: Ca has 6 Te at 3.16 Å [CaTe₆ octahedron]. Te has 6 Ca at 3.16 Å.", "Formation energy: −1.708 eV per atom, from fcc Ca (space group Fm-3m) and trigonal Te (space group P3_121).", "Magnetism: no moments survive from a start with parallel spins.", "Band gap (vdW-DF3-opt2): 1.43 eV, indirect, from Γ to X. The least direct gap is 2.55 eV, at X. Spin–orbit coupling, which is left out, may narrow this gap. In our tests on 257 tellurides, pooled over methods from PBE and r²SCAN to hybrids and G₀W₀, it took 0.2 eV off the gap in the median, and up to 0.6."]}, "run_times": {"this_calculation": ["VASP, vdW-DF3-opt2 single point, 2 runs (2 atoms): 9 s (4×4×4 k-mesh, spin-polarised, light settings) and 15 s (7×7×7 k-mesh) on 16 vCPUs (AMD EPYC).", "The learned potential PET-OMat, finite-difference Hessian to precondition DFT's relaxation (2 atoms): 9 s on 4 vCPUs (AMD EPYC).", "VASP, vdW-DF3-opt2 relaxation (2 atoms, 4×4×4 k-mesh, 3 steps): 21 s on 16 vCPUs (AMD EPYC).", "VASP, vdW-DF3-opt2 single point with band energies (2 atoms, 5×5×5 k-mesh, bands at 91 k-points): 22 s on 16 vCPUs (AMD EPYC).", "Together these used 18 vCPU-minutes."]}}